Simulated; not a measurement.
{"formula": "Nb2O5", "space_group": "C2/c", "property": "point defect", "of": {"defect": "O vacancy", "site": ["O", "8f", 0.1099, 0.4453, 0.9733]}, "method": {"name": "DD-RSH-CAM supercell at one k-point, with the atoms relaxed from where r²SCAN left them after a search in PBEsol, and corrected for its size, with r²SCAN's changes of energy in a larger supercell of 168 atoms", "program": "VASP 6.6.1, with our DFT code for the band gap and the permittivities, and pydefect 0.10.1 for the correction", "known_error": "Seven anion vacancies' levels were 0.2 eV from measured ones on average; those tests had no larger supercell and no relaxation in the hybrid."}, "notes": ["An element's sites are numbered in the order in which the structure lists them.", "The remaining notes are on the crystal's structure and ground state.", "In a wide-gap oxide of Ti, V, Nb, Ta, Mo or W, the gap in r²SCAN is typically 0 to 15% below the measured edge of absorption, by our tests."], "caution": "Some of these results are doubtful; see the notes after them.", "values": {"host_band_gap_eV": 4.9, "stable_charges": [2, 1, 0], "further_charges_may_be_stable": true, "transition_levels": [{"charges": "+2/+1", "above_valence_band_eV": 3.91, "below_conduction_band_eV": 0.99}, {"charges": "+1/0", "above_valence_band_eV": null, "below_conduction_band_eV": null}], "capture_of_a_carrier": {"charge_before": 1, "captures": "hole", "zero_phonon_line_eV": 3.91, "relaxation_energy_eV": 1.14, "mean_phonon_energy_meV": 84, "huang_rhys_factor": 13.6, "classical_barrier_to_nonradiative_capture_eV": 1.69, "emission_peak_if_radiative_eV": 2.77, "emission_width_at_300_K_eV": 0.76}}, "structure": {"cell": {"a": 12.795, "b": 4.893, "c": 5.579, "beta": 104.56}, "sites": [["Nb", "8f", 0.1403, 0.2423, 0.251], ["O", "4e", 0, 0.1058, 0.25], ["O", "8f", 0.1099, 0.4453, 0.9733], ["O", "8f", 0.2055, 0.07, 0.6281]], "relaxed_in": "r²SCAN", "starting_structure": "a measured one from the Crystallography Open Database"}, "ground_state": {"method": "r²SCAN", "program": "our DFT code", "energy_above_hull_meV_per_atom": 0, "magnetic_order": "none"}, "notes_on_the_results": {"notes": ["Charges from +2 to 0 were calculated, in a supercell of 70 atoms whose images lie 9.7 Å apart. There, at one mean-value k-point, away from Γ, VASP relaxed 17 defect structures with PBEsol, and then, with r²SCAN, the best at each charge that the defect held. A relaxation stops, often at its first step in the second functional, once it is predicted to gain under 4 meV more in the first or 8 meV in the second, and that gain is counted. One that runs out of steps may have up to 50 meV left. The size correction (after Kumagai and Oba) uses a static permittivity of 17 to 58 by axis. Each of three sites of O had its own search through the charges. The numbers here are for the site O2, on which the defect costs least in r²SCAN, to within 0.1 eV, in mid-gap.", "VASP then relaxed the perfect cell and two of the defect's structures in DD-RSH-CAM, on the same lattice. The perfect cell's atoms moved by up to 0.09 Å, which gained 0.52 eV, and the defect's structures were given the same moves beforehand. The valence-band top is the perfect cell's highest level, moved by r²SCAN's step from its k-point to the true top. The gap of 4.90 eV is DD-RSH-CAM's by our DFT code on r²SCAN's structure, plus the 0.04 eV by which relaxing widened it at the cell's k-point. DD-RSH-CAM's share of exact exchange falls from 100% at short range to 18% at long range, which is the inverse of the crystal's electronic permittivity, and is half way between at 0.3 Å. Where a band edge is made of d levels whose shell isn't full, DD-RSH-CAM's gap can be far too wide: by 1 to 3 eV in the monoxides from MnO to NiO (Liu et al., 2020, J. Phys.: Condens. Matter 32, 015502). In our tests it is 0.7 eV too wide in TiO₂, whose shell is empty, and in LiCoO₂, whose cobalt has no moment, it is 6.5 eV where HSE06 gives 4.2.", "With r²SCAN, VASP also relaxed the states that are stable or nearly so in a larger supercell, of 168 atoms whose images lie 12.8 Å apart, and corrected them likewise. That changed their energies by +0.02 eV at +2 and −0.05 eV at +1. DD-RSH-CAM wasn't run in that cell, and its energies at those charges are given the same changes.", "As the Fermi level rises through the gap, the defect's charge goes from +2 to +1, then 0. (+2/+1) lies 3.91 eV above the valence-band top and 0.99 eV below the conduction-band bottom. (+1/0) isn't settled: at a charge of 0, a further electron may well be held like the one before it, but this method can't show by how much. It isn't known whether the defect can turn negative.", "Counting from the valence-band top, the study from r²SCAN's energies, in HSE06's gap of 4.1 eV, has (+2/+1) at 3.44 eV; (+1/0) not settled. That puts (+2/+1) 0.63 eV below HSE06's conduction-band bottom. That study's energy at a charge of +1 isn't plain r²SCAN's, whose self-interaction tends to spread a carrier. The trapped electron's energy is taken from its orbital, as calculated in the same structure without that carrier.", "At a charge of +2, its 2 nearest Nb (at first 1.78 to 2.06 Å away) move by 0.2 to 0.5 Å outwards. At a charge of +1, with one unpaired electron and 78% of the atoms' spin on one Nb, its 2 nearest Nb (at first 1.78 to 2.06 Å away) move by 0.2 to 0.4 Å outwards.", "The defect's own relaxation in DD-RSH-CAM gained 0.04 eV at +2 and 0.02 eV at +1. With self-interaction taken out, the study in r²SCAN traps an electron 0.63 eV from the conduction-band bottom, at a charge of +1. Methods can differ by half an eV or more on such a carrier, even on one structure.", "At a charge of +1 the defect can capture a hole from the valence-band top, which frees 3.91 eV. The atoms then move, by 2.5 amu^½ Å in mass-weighted distance, and give 1.14 eV to phonons, so the emission peaks at 2.77 eV. Of that relaxation, 0.32 eV is the correction for the cell's size, mostly for the ions' polarisation beyond it. The motion and its forces are only those within the cell. By the forces that set off that motion, the phonons' mean energy is 84 meV, and so the Huang–Rhys factor is 14. That makes the band 0.73 eV wide at half its height in the cold, and 0.76 eV at 300 K. The two states' parabolas cross 1.7 eV up, which is the classical barrier to capture without light. Any error in DD-RSH-CAM's gap passes into these energies. Stiff modes rule the phonons' mean energy, so the Huang–Rhys factor is a lower bound. This hybrid's light wasn't checked against measurement.", "The levels on the other sites are only for information, and are from r²SCAN's energies in the first supercell, counted from HSE06's valence-band top. On O3 it costs 0.62 eV more in mid-gap, and has (+2/+1) at 3.59 eV; (+1/0) not settled. On O1 it costs 0.76 eV more in mid-gap, and has (+2/0) at 3.59 eV. So a lower state on another site may have been missed."]}, "run_times": {"this_property": ["Our DFT code, r²SCAN DFPT permittivity and Born charges with their ground state (14 atoms, 60 k-points, 60-point k-mesh for the density and further k-points of its own for the field's response): 11 s on 16 vCPUs (AMD EPYC).", "Our DFT code, RPA@r²SCAN dielectric matrix at one q-point with its ground state (14 atoms, 6 k-points, 705 empty bands, 150 eV screening cutoff): 11 s on 16 vCPUs (AMD EPYC).", "Our DFT code, DD-RSH-CAM single point (14 atoms, 36 k-points): 30 s on 16 vCPUs (AMD EPYC).", "Our DFT code, DD-RSH-CAM's screened stand-in single point with band energies (14 atoms, 36 k-points, bands at 7 k-points): 64 s on 16 vCPUs (AMD EPYC).", "Our DFT code, r²SCAN single point (14 atoms, 60 k-points): 4 s on 4 vCPUs (AMD EPYC).", "Our DFT code, HSE06 single point with band energies (14 atoms, 36 k-points, bands at 7 k-points): 54 s on 16 vCPUs (AMD EPYC).", "Our DFT code, r²SCAN single point with band energies (14 atoms, 120 k-points, bands at 4 k-points): 5 s on 4 vCPUs (AMD EPYC).", "Our DFT code, r²SCAN DFPT Γ-point phonons, permittivity and Born charges with their ground state (14 atoms, 60 k-points, 60-point k-mesh for the density and further k-points of its own for the field's response): 16 s on 16 vCPUs (AMD EPYC).", "pydefect, finite-size charge corrections, 31 runs: 2 to 5 s each on 4 vCPUs, summing to 80 s.", "Its runs, timed or not, include those on the perfect crystal, and the semilocal search for the defect's structures."]}}